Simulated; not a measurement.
{"subject": "A step of wet etching: the Hf–N bond of HfF₃–NHHf(OH)₃, attacked in water by OH⁻, with 3 further water molecules", "context": "The cluster is a free molecule that stands for one site of the oxidised surface of a nitride of Hf, with no lattice to hold it. A metal starts with at most four neighbours here, fewer than it has in many solids, and so may react far more easily than its film. Its levels include its uptake of water, which is taken to be fast, so they aren't like for like with a nonmetal's. It can take up only the case's own few waters, which it shares with any second metal, so it may still have too few. The etchant is met in TMAH, KOH and ammonia baths. Clusters and etchants are crossed systematically, so this needn't be a workable etch, and one step's rate isn't a film's etch rate.", "cluster_smiles": "[OH][Hf]([OH])([OH])[NH:2][Hf:1]([F])([F])[F]", "etchant_smiles": "[OH-:3]", "numbered_atoms": "1 is the centre, 2 leaves it, and 3 or an atom like it attacks. Protons on N, O, S and halogens are free to move, so the names are of the starting forms.", "total_charge": -1, "method": {"search": "A learned potential (OrbMol-v2), with a correction for the solvent that we fitted to DFT, searched at random for the complexes, intermediates and saddles, with protons passing directly or by way of the other molecules. It kept only paths on which the named etchant breaks the named bond, though a water may bind the centre too, and which leave the cluster's other bonds whole. So an attack by another of the molecules, on another bond or on a capping group may be faster. It also left out structures with a further bridge to a metal, which can be much lower. Most of that search ran on a quicker network that we taught to copy the potential, which then refined the lowest. A second search tried more of the waters on each metal, and other ways of sharing them and their protons, at the minima and saddles of the likelier paths, and a third did so again at those that then seemed to decide the barrier. DFT converged those that seemed clearly lower, and ωB97M-V chose among them. B3LYP-D4 binds each of a metal's ligands about 10 kJ/mol more weakly than ωB97M-V. That, and its liking for H₃O⁺, were then allowed for in choosing those forms, the paths and the side wells. All structures are closed shells, so no path by way of radicals, or of the solid's own electrons and holes, was searched.", "structures_and_vibrations": "B3LYP-D4 in PySCF, in a C-PCM continuum of water with SMD's radii (but at least 2 Å for metals), then converged the lowest candidates, followed each saddle downhill to both its ends by relaxations in short steps, and gave the vibrations, by differences of its forces. Its basis is def2-SVP on H to F, and def2-TZVP on heavier atoms without the main groups' f functions, with diffuse functions on N, chalcogens and halogens. Every structure, vibration and energy here is from DFT or beyond. ", "energies": "Final energies are single points by PySCF, in the def2-TZVPD basis with density fitting, in SMD's continuum of water at 25 °C, with SMD18's radii for Br and I and at least 2 Å for each metal. Elements past Kr have def2's scalar-relativistic core potentials, and there is no other relativity, no spin–orbit coupling and no counterpoise correction. The second continuum is C-PCM, with 1.2 times the van der Waals radii (1.32 Å for H, and at least 2.4 Å for metals) and no surface tensions. The values in a vacuum are on the same structures. There most ions with two or more negative charges don't bind their last electrons, which only the basis holds in. CCSD(T) is a composite estimate of its basis limit in a vacuum, with ωB97M-V's solvation energy added: Hartree–Fock in quadruple zeta, MP2's correlation extrapolated from triple and quadruple zeta (both by PySCF), and Psi4's DLPNO-CCSD(T) less its local MP2 in triple zeta, with its normal cut-offs, but for a tight one on pairs and looser ones on triples. The bases are jun-cc-pV(n+d)Z for H, B to F and Al to Cl, cc-pwCVnZ for the d block, and aug-cc-pwCVnZ less its highest diffuse shell for the heavier p block, with core potentials from Cu on. The d block's outer cores and the heavier p block's d shells are correlated, and other cores are frozen. On 14 small reactions of ours, the local approximation was 0.014 eV (0.6% of their mean size) from canonical CCSD(T) on average, and at most 0.04 eV (3%), and bound every complex a little too weakly.", "charges_and_bond_orders": "Charges, Wiberg's bond orders (both in intrinsic atomic orbitals) and frontier levels are ωB97M-V's in SMD. Atoms are numbered by their lines in that point's own structure, and angles are in degrees.", "free_energies": "A free energy adds to each method's energy the zero-point and thermal terms of a rigid rotor and harmonic oscillator, with Grimme's free-rotor entropy for soft modes, at 1 mol/L. Each state is the lowest arrangement that was found for it, with no symmetry number or entropy of conformers, so values are for one bond. Changes of conformer and of hydrogen bonds, the moves of protons away from an intermediate's centre or within the reactants' and products' complexes, and a metal's uptake of water are all taken to be fast.", "barriers_and_rates": "The barrier is the largest rise in free energy along the path, from the separate reactants, their complex, or any intermediate that is reached before that rise's top. B3LYP-D4, with estimated thermal terms, judges which minima off the path are so reached. But where such a minimum seemed deep enough to raise the barrier, and its way in lay within about 30 kJ/mol of that top, ωB97M-V at 25 °C settles it for all methods. Every method's barrier is along the path that is lowest by ωB97M-V, which needn't be its own lowest. Rates are Eyring's, with no tunnelling or recrossing. The continuum is that of pure water at 25 °C at every temperature, which is a rough stand-in for a hot or concentrated bath, and its own entropy is counted in the energy. Bringing molecules together costs a gas's entropy here, so a barrier from the separate reactants probably grows too fast with temperature, by roughly 15 kJ/mol in 100 K, and these rates give no reliable activation energy."}, "known_errors": "These calculations missed their check against measurements, in every method. On 31 measured rates of molecules in water, ωB97M-V's barriers are 13 kJ/mol (17%) off on average, which is over a hundredfold in rate. It orders 49 of 53 clearly different pairs of molecules' rates rightly, but its differences are about as far off as the measured ones are large. Against 19 etch rates of Si, Ge and their compounds, each taken as one site's barrier, it's 27 kJ/mol (30%) off, and orders only 16 of 21 clear pairs rightly, so it doesn't predict selectivities. Its 22 activation energies are 30 kJ/mol (51%) too low on average. No molecule tested an oxidation, fluoride's attack on Si, or any bond of Si or Ge but Si–O, and nothing tested HfO₂, ZrO₂, a low-k film or any III–V compound but AlN. For metals, ωB97M-V's barriers are 15 kJ/mol (29%) too low on average for eight exchanges on dissolved Al and Ga. Against nine etch rates of metals' oxides they are 44 (54%) too low, and order only 8 of 14 clear pairs rightly. Water's own path also runs in such a bath, so a barrier above water's doesn't mean that this etchant slows the step. In our own tests, three new searches in place of the one, with an earlier and less thorough way of following them up, moved 102 barriers by 4 kJ/mol (6%) on average, 13 of them by over 10, and by at most 26. Converging and vibrating the structures again in a triple-zeta basis on every atom moved 21 smaller cases' barriers by 1.2 kJ/mol (1.4%) on average, and by at most 4. The forces leave out the grid's response. Adding it, on a finer grid, moved 34 structures' free energies by 0.3 kJ/mol on average (0.4% of a typical barrier), and by at most 3.", "separate_reactants": {"about": "The zero of every level is the cluster alone at 1 mol/L, and the etchant together with its waters at 1 mol/L, each in the continuum. Its metal has taken up no more water there, so the other levels include any that it then binds.", "cluster": {"centre": "Hf6", "centre's_charge": 1.99, "centre's_neighbours": [{"atoms": "Hf6–N5", "group": "NH(Hf), which leaves", "length_ang": 2.016, "bond_order": 1.01, "charge": -1.08, "hydrogen_bonds_accepted": 0}, {"atoms": "Hf6–F7", "group": "F", "length_ang": 1.961, "bond_order": 0.72, "charge": -0.56, "hydrogen_bonds_accepted": 0, "angle_from_the_leaving_atom": 107}, {"atoms": "Hf6–F8", "group": "F", "length_ang": 1.953, "bond_order": 0.76, "charge": -0.55, "hydrogen_bonds_accepted": 0, "angle_from_the_leaving_atom": 108}, {"atoms": "Hf6–F9", "group": "F", "length_ang": 1.96, "bond_order": 0.73, "charge": -0.56, "hydrogen_bonds_accepted": 0, "angle_from_the_leaving_atom": 108}], "highest_filled_eV": -9.815, "lowest_empty_eV": 0.48, "imaginary_modes_counted_as_real_per_cm": ["20i"]}, "etchant_with_its_waters": {"molecules": "OH⁻ + 3 H₂O", "highest_filled_eV": -9.85}}, "mechanism": "hydrolysis, in which the metal's uptake of water isn't counted as a step of its own", "lowest_path_found": [{"point": "the reactants' complex", "molecules": "Hf₂H₁₁NO₇F₃⁻", "free_energy_at_25_C_kJ_per_mol": {"ωB97M-V": -260.6, "PBE0-D3(BJ)": -224.8, "r²SCAN-D4": -245.8, "LC-ωPBE-D3(BJ)": -257.2, "ωB97M-V in C-PCM": -330.7}, "energy_without_thermal_terms_by_ωB97M-V_kJ_per_mol": -345.6, "centre": "Hf6", "centre's_charge": 1.8, "centre's_neighbours": [{"atoms": "Hf6–N5", "group": "NH₂(Hf), which leaves", "length_ang": 2.297, "bond_order": 0.44, "charge": -1.01, "hydrogen_bonds_accepted": 0}, {"atoms": "Hf6–F7", "group": "F", "length_ang": 2.033, "bond_order": 0.6, "charge": -0.62, "hydrogen_bonds_accepted": 0, "angle_from_the_leaving_atom": 88}, {"atoms": "Hf6–F8", "group": "F", "length_ang": 2.031, "bond_order": 0.61, "charge": -0.62, "hydrogen_bonds_accepted": 0, "angle_from_the_leaving_atom": 88}, {"atoms": "Hf6–F9", "group": "F", "length_ang": 2.029, "bond_order": 0.62, "charge": -0.61, "hydrogen_bonds_accepted": 0, "angle_from_the_leaving_atom": 178}, {"atoms": "Hf6–O10", "group": "OH", "length_ang": 2.095, "bond_order": 0.61, "charge": -0.87, "hydrogen_bonds_accepted": 1, "angle_from_the_leaving_atom": 88}, {"atoms": "Hf6–O11", "group": "OH", "length_ang": 2.096, "bond_order": 0.61, "charge": -0.87, "hydrogen_bonds_accepted": 1, "angle_from_the_leaving_atom": 87}]}, {"point": "saddle 1", "what": "Between the two ends of its descents, Hf6–N5 breaks.", "unstable_mode_per_cm": "119i", "that_mode_mostly_changes": ["N5–Hf6"], "free_energy_at_25_C_kJ_per_mol": {"ωB97M-V": -175.4, "PBE0-D3(BJ)": -144.9, "r²SCAN-D4": -167.1, "LC-ωPBE-D3(BJ)": -166.5, "ωB97M-V in C-PCM": -228.8}, "energy_without_thermal_terms_by_ωB97M-V_kJ_per_mol": -268.3, "centre": "Hf6", "centre's_charge": 1.88, "centre's_neighbours": [{"atoms": "Hf6–N5", "group": "NH₂(Hf), which leaves", "length_ang": 3.248, "bond_order": 0.07, "charge": -1.02, "hydrogen_bonds_accepted": 1}, {"atoms": "Hf6–F7", "group": "F", "length_ang": 1.976, "bond_order": 0.72, "charge": -0.56, "hydrogen_bonds_accepted": 0, "angle_from_the_leaving_atom": 173}, {"atoms": "Hf6–F8", "group": "F", "length_ang": 2.054, "bond_order": 0.53, "charge": -0.6, "hydrogen_bonds_accepted": 1, "angle_from_the_leaving_atom": 88}, {"atoms": "Hf6–F9", "group": "F", "length_ang": 2.01, "bond_order": 0.64, "charge": -0.61, "hydrogen_bonds_accepted": 0, "angle_from_the_leaving_atom": 92}, {"atoms": "Hf6–O10", "group": "OH", "length_ang": 2.008, "bond_order": 0.8, "charge": -0.92, "hydrogen_bonds_accepted": 0, "angle_from_the_leaving_atom": 62}, {"atoms": "Hf6–O11", "group": "OH", "length_ang": 2.064, "bond_order": 0.66, "charge": -0.86, "hydrogen_bonds_accepted": 1, "angle_from_the_leaving_atom": 70}]}, {"point": "the products' complex", "molecules": "HfH₄O₃F₃⁻ + HfH₇NO₄", "free_energy_at_25_C_kJ_per_mol": {"ωB97M-V": -271.7, "PBE0-D3(BJ)": -242.0, "r²SCAN-D4": -263.6, "LC-ωPBE-D3(BJ)": -266.7, "ωB97M-V in C-PCM": -327.5}, "energy_without_thermal_terms_by_ωB97M-V_kJ_per_mol": -363.0, "centre": "Hf6", "centre's_charge": 1.78, "centre's_neighbours": [{"atoms": "Hf6–N5", "group": "NH₃(Hf), which leaves", "length_ang": 6.452, "bond_order": 0, "charge": -0.81, "hydrogen_bonds_accepted": 0}, {"atoms": "Hf6–F7", "group": "F", "length_ang": 2.046, "bond_order": 0.56, "charge": -0.6, "hydrogen_bonds_accepted": 1}, {"atoms": "Hf6–F8", "group": "F", "length_ang": 2.025, "bond_order": 0.61, "charge": -0.63, "hydrogen_bonds_accepted": 0}, {"atoms": "Hf6–F9", "group": "F", "length_ang": 2.032, "bond_order": 0.6, "charge": -0.62, "hydrogen_bonds_accepted": 0}, {"atoms": "Hf6–O10", "group": "OH₂", "length_ang": 2.317, "bond_order": 0.32, "charge": -0.73, "hydrogen_bonds_accepted": 0}, {"atoms": "Hf6–O11", "group": "OH", "length_ang": 2.065, "bond_order": 0.69, "charge": -0.89, "hydrogen_bonds_accepted": 1}, {"atoms": "Hf6–O12", "group": "OH", "length_ang": 2.023, "bond_order": 0.8, "charge": -0.9, "hydrogen_bonds_accepted": 0}]}], "barrier": {"at_25_C_kJ_per_mol": {"ωB97M-V": 85.2, "PBE0-D3(BJ)": 79.9, "r²SCAN-D4": 78.7, "LC-ωPBE-D3(BJ)": 90.7, "ωB97M-V in C-PCM": 101.9}, "range_over_the_methods_kJ_per_mol": 23.2, "that_range_as_percent_of_ωB97M-V's_barrier": 27, "by_ωB97M-V_it_runs": "from the reactants' complex to saddle 1", "its_parts_by_ωB97M-V_kJ_per_mol": {"energy_in_a_vacuum": 61.0, "the_continuum": 16.4, "zero_point_energy": 3.9, "thermal_enthalpy": -3.1, "minus_T_times_entropy": 7.1}, "the_same_rise_by_the_structures'_B3LYP-D4_kJ_per_mol": 81.0}, "rates": [{"celsius": 25, "barrier_by_ωB97M-V_kJ_per_mol": 85.2, "log10_of_the_rate_per_second_with_1_mol_per_L_of_etchant": {"ωB97M-V": -2.1, "PBE0-D3(BJ)": -1.2, "r²SCAN-D4": -1.0, "LC-ωPBE-D3(BJ)": -3.1, "ωB97M-V in C-PCM": -5.1}}, {"celsius": 80, "barrier_by_ωB97M-V_kJ_per_mol": 86.3, "log10_of_the_rate_per_second_with_1_mol_per_L_of_etchant": {"ωB97M-V": 0.1, "PBE0-D3(BJ)": 0.9, "r²SCAN-D4": 1.1, "LC-ωPBE-D3(BJ)": -0.7, "ωB97M-V in C-PCM": -2.4}}], "net_reaction": {"about": "That bond's reaction with the neutral reagent, between separate molecules in the continuum with no explicit water, each at 1 mol/L but for water, which is pure. Against eight measured equilibria, ωB97M-V's net reactions are 28 kJ/mol (109%) too favourable for the four in which HF replaces a borate's OH, and 6 (47%) off on average for the rest.", "smiles": "O + [OH][Hf]([OH])([OH])[NH][Hf]([F])([F])[F] >> [NH2][Hf]([OH])([OH])[OH] + [OH][Hf]([F])([F])[F]", "free_energy_at_25_C_kJ_per_mol": {"ωB97M-V": -58.1, "PBE0-D3(BJ)": -54.1, "r²SCAN-D4": -57.2, "LC-ωPBE-D3(BJ)": -59.4, "CCSD(T)": -55.1, "ωB97M-V in C-PCM": -58.6}, "energy_without_thermal_terms_by_ωB97M-V_kJ_per_mol": -32.0}, "starts_in_the_search": 13756, "series": ["MF₃–NHM(OH)₃, in which what changes is the element M", "HfF₃–NHHf(OH)₃ with each etchant"], "structures_ang": {"the separate cluster": ["O 0.886 1.630 2.138", "Hf 0.074 0.050 1.242", "O 1.370 -1.406 0.851", "O -1.436 -0.748 2.262", "N -0.527 0.659 -0.649", "Hf -0.089 -0.251 -2.394", "F 1.864 -0.244 -2.573", "F -0.951 0.763 -3.823", "F -0.723 -2.101 -2.276", "H 0.662 1.990 3.008", "H 2.325 -1.301 0.741", "H -2.381 -0.569 2.154", "H -1.074 1.528 -0.682"], "the reactants' complex": ["O -1.729 -0.604 -0.807", "Hf -1.346 0.799 0.938", "O 0.038 1.884 -0.500", "O -0.714 2.003 2.426", "N 0.449 -0.613 1.065", "Hf 2.004 -1.327 -0.468", "F 1.780 -3.208 0.268", "F 3.448 -0.995 0.922", "F 3.375 -2.007 -1.799", "O 2.173 0.654 -1.129", "O 0.397 -1.608 -1.785", "O -2.778 1.953 0.062", "O -2.520 -0.310 2.142", "H -2.316 -0.284 -1.508", "H -0.360 2.289 -1.285", "H -0.184 2.806 2.341", "H 0.039 -1.474 1.448", "H 0.991 -0.233 1.850", "H -0.911 -1.033 -1.259", "H 0.238 -2.466 -2.204", "H 2.957 1.190 -0.944", "H -2.841 2.181 -0.875", "H -3.106 -1.037 1.895", "H 0.916 1.438 -0.793"], "saddle 1": ["O 0.684 -2.608 -1.898", "Hf 1.013 -0.649 -1.359", "O 0.965 -1.526 0.819", "O 1.082 0.030 -3.274", "N 0.596 1.276 -0.478", "Hf -1.236 1.363 2.203", "F -2.153 1.366 3.953", "F -1.017 -0.675 2.330", "F -1.672 3.304 1.917", "O 0.741 1.658 2.400", "O -2.393 0.905 0.557", "O -1.260 -0.699 -1.129", "O 3.018 -0.614 -1.069", "H -0.084 -3.172 -1.745", "H 1.001 -2.494 0.854", "H 1.123 -0.583 -4.021", "H -0.274 1.779 -0.663", "H 1.347 1.965 -0.573", "H -2.810 1.637 0.079", "H -1.695 -1.563 -1.086", "H 1.106 1.525 1.498", "H -1.739 -0.087 -0.476", "H 3.442 -0.883 -0.244", "H 0.215 -1.254 1.406"], "the products' complex": ["O -1.381 1.313 -0.234", "Hf -0.024 0.935 -1.730", "O 1.815 0.639 -1.003", "O -0.117 1.435 -3.679", "N 0.464 3.287 -1.438", "Hf 0.179 -2.155 2.017", "F 1.677 -1.333 0.891", "F -1.444 -2.681 3.107", "F 0.990 -1.338 3.692", "O -0.789 -0.052 1.933", "O -0.856 -2.538 0.272", "O 1.132 -3.923 2.262", "O -0.634 -0.958 -1.946", "H -1.670 2.201 0.018", "H 1.886 -0.067 -0.325", "H -0.011 2.306 -4.083", "H 1.283 3.570 -1.984", "H -0.301 3.904 -1.727", "H -1.759 -2.886 0.274", "H 0.672 3.522 -0.463", "H -0.465 0.598 2.574", "H 1.099 -4.670 1.649", "H -1.023 0.462 1.095", "H -0.722 -1.569 -1.172"]}, "run_times": ["search by a learned potential (OrbMol-v2) plus a model of solvation (24 atoms): 599 s on 32 vCPUs (AMD EPYC).", "convergence of saddles, with the descents to their ends, by B3LYP-D4 in C-PCM water, in PySCF, 2 runs (24 atoms): 609 to 823 s each on 8 vCPUs (AMD EPYC).", "relaxation of the lowest candidates by B3LYP-D4 in C-PCM water, in PySCF, 4 runs (13 to 24 atoms): 157 to 658 s each on 8 vCPUs (AMD EPYC, Intel Xeon).", "search by a learned potential (OrbMol-v2) plus a model of solvation, 7 runs (10 to 24 atoms): 53 to 816 s each on 16 vCPUs (AMD EPYC).", "vibrations by B3LYP-D4 in C-PCM water, in PySCF, 5 runs (13 to 24 atoms): 249 to 1,777 s each on 16 vCPUs (AMD EPYC, Intel Xeon).", "def2-TZVPD single points in PySCF, in four functionals in SMD water, and in ωB97M-V also in C-PCM and a vacuum, 4 runs (24 atoms): 524 to 770 s each on 8 vCPUs (AMD EPYC, Intel Xeon).", "relaxation of the lowest candidates by B3LYP-D4 in C-PCM water, in PySCF, 5 runs (3 to 11 atoms): 17 to 279 s each on 4 vCPUs (AMD EPYC, Intel Xeon).", "vibrations by B3LYP-D4 in C-PCM water, in PySCF, 5 runs (3 to 11 atoms): 7 to 259 s each on 4 vCPUs (AMD EPYC, Intel Xeon).", "search by a learned potential (OrbMol-v2) plus a model of solvation, 3 runs (3 to 10 atoms): 10 to 248 s each on 4 vCPUs (AMD EPYC).", "def2-TZVPD single points in PySCF, in four functionals in SMD water, and in ωB97M-V also in C-PCM and a vacuum, 6 runs (3 to 13 atoms): 18 to 465 s each on 4 vCPUs (AMD EPYC)."]}